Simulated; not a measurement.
{"formula": "Ba4PtN", "space_group": "C2/m", "property": "one free layer's structure and bands, and the energy to peel it off the crystal", "method": {"name": "r²SCAN+rVV10", "program": "dft", "known_error": "In our tests its exfoliation energies lay within the wide scatter of measurements for three crystals and 35% under the one measurement for a fourth, and of gapless layers only graphene has been compared, whose work function it put 0.3 eV too low."}, "notes": ["The layer's values leave out spin–orbit coupling.", "The layer was relaxed with about 14 Å of vacuum between its images, keeping its symmetry, and wasn't tested for distortions or unstable vibrations. Its cell is converged to about 0.3% by its stress, with any steps made between relaxations in fixed cells.", "The space group and the ground state are the bulk crystal's, as are the sizes of the errors in the later notes, though their warnings about the method hold for the layer too."], "caution": "Some of these results are doubtful; see the notes after them.", "values": {"exfoliation_energy_meV_per_Å2": 40.0, "exfoliation_energy_meV_per_atom": 212, "layer_band_gap_eV": 0.0, "layer_states_at_fermi_level_per_eV_per_atom": 0.84, "layer_work_function_eV": 2.84, "layer_magnetic_order": "none", "layer_thickness_between_outermost_nuclei_Å": 3.19, "layer_strain_when_freed_percent": {"least": -0.4, "greatest": 0.6}, "layer_spacing_in_the_crystal_Å": 7.48, "shortest_contact_between_layers_Å": 4.89}, "structure": {"free_layer": {"layer_group_in_its_standard_setting": "p2/m11", "cell": {"a": 4.281, "b": 7.46, "gamma": 90.0}, "columns": ["element", "x", "y", "height_Å"], "atoms": [["Ba", 0.5, 0.7086, -1.597], ["Ba", 0.0, 0.1501, -1.497], ["Ba", 0.0, 0.8499, 1.497], ["Ba", 0.5, 0.2914, 1.597], ["Pt", 0.0, 0.5, 0.0], ["N", 0.5, 0.0, 0.0]], "relaxed_in": "r²SCAN+rVV10"}, "bulk_crystal": {"cell": {"a": 15.132, "b": 4.256, "c": 7.494, "beta": 98.67}, "sites": [["Ba", "4i", 0.0997, 0, 0.3785], ["Ba", "4i", 0.3921, 0, 0.1772], ["Pt", "2a", 0, 0, 0], ["N", "2d", 0, 0.5, 0.5]], "relaxed_in": "r²SCAN+rVV10", "starting_structure": "a calculated one from the Alexandria database"}}, "ground_state": {"method": "r²SCAN+rVV10", "program": "dft", "energy_above_hull_meV_per_atom": 57, "magnetic_order": "none"}, "notes_on_the_results": {"notes": ["Those differ slightly, which adds to the error of any difference between the runs, and can by itself fail a check.", "The shortest contact between the crystal's layers is Ba–Ba, which may be partly a chemical bond, unlike those in the van der Waals crystals of our tests."]}, "run_times": {"this_property": ["r²SCAN+rVV10 single point, 7 runs (6 atoms, 936 k-points): 21 to 50 s each on 16 vCPUs (Intel Xeon), summing to 4.0 min.", "r²SCAN+rVV10 single point, 2 runs (6 atoms, 104 k-points, cell with vacuum): 35 to 41 s each on 4 vCPUs (Intel Xeon).", "r²SCAN+rVV10 single point, 2 runs (6 atoms, 104 k-points, spin-polarised, cell with vacuum): 3.1 to 3.9 min each on 16 vCPUs (Intel Xeon).", "r²SCAN+rVV10 relaxation in a fixed cell, 4 runs (6 atoms, 104 k-points, cell with vacuum): from 81 s to 2.2 min (both of those: 4 steps) on 16 vCPUs (Intel Xeon), summing to 6.7 min.", "r²SCAN+rVV10 single point with band energies (6 atoms, 104 k-points, bands at 146 k-points, cell with vacuum): 29 s on 16 vCPUs (Intel Xeon).", "Together these used 4.9 vCPU-hours."]}}